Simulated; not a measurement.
{"series": "Capture at the (+3/+2) level of B_Si in α-quartz SiO₂, alone and with a neighbouring defect", "what_changes": "the neighbour", "about": "These values are gathered from the members' own records, and the series may have further members that aren't given here. A pair of members is compared in the methods that have both. The methods disagree on it if two put it in opposite orders, each by more than any stated margin, and it's otherwise too close to tell if one is within that margin. Signs are counted likewise. A percentage is null where the mean size is within the margin. Agreement between methods doesn't show that they're right.", "quantities": [{"quantity": "the level above the valence band, in eV", "methods_and_checks": ["DFT, in supercells of 120 to 224 sites, with the screened hybrid HSE06, r²SCAN with 1/ε∞ of exact exchange (DD-r²SCAN), the middle-range hybrid HISS and plain r²SCAN. Each has its own band edges and its own curves, along the line between the two charges' minima. A small v is a vacancy. HSE06's levels passed their lab check, missing 55 measured ones, mostly in Si, Ge and GaN, by 0.13 eV on average (10% of the gap), while HISS's and r²SCAN's failed it. HSE06's differences within a host missed by 0.14 eV, nearly their own mean size, its only three in oxides were about 0.4 eV too shallow, and no gate oxide or silicon nitride was checked."], "members": [{"member": "B_Si–C_O", "note": "+2 is never the stable charge. Its own record has further notes. In B_Si–C_O(+3), B has left its site. In B_Si–C_O(+2), C has left its site. In B_Si–C_O(+2), B has left its site. The search for starts, in HSE06 or r²SCAN, met a state well under its own lowest B_Si–C_O(+3), at this charge or another, in which the host had rearranged further or another defect had formed. That state wasn't taken as a start.", "HSE06": 2.36, "DD-r²SCAN": 3.87, "HISS": 2.89, "r²SCAN": 1.43}, {"member": "B_Si–N_O", "note": "Its own record has further notes. In B_Si–N_O(+3), B has left its site. Its +2 is a form that was reached from a neighbouring charge, 0.32 eV (4% of the gap) under the search's, and other members may have such a form uncounted. It's outside the gap in HSE06 and r²SCAN. The search for starts, in HSE06 or r²SCAN, met a state well under its own lowest B_Si–N_O(+3), at this charge or another, in which the host had rearranged further or another defect had formed. That state wasn't taken as a start. The search for starts, in HSE06 or r²SCAN, met a state well under its own lowest B_Si–N_O(+2), at this charge or another, in which the host had rearranged further or another defect had formed. That state wasn't taken as a start.", "HSE06": -0.16, "DD-r²SCAN": 1.53, "HISS": 0.46, "r²SCAN": -0.92}, {"member": "B_Si–S_O", "note": "Its own record has further notes. In B_Si–S_O(+3), S has left its site. In B_Si–S_O(+3), B has left its site. In B_Si–S_O(+2), S has left its site. In B_Si–S_O(+2), B has left its site. It's outside the gap in r²SCAN. The search for starts, in HSE06 or r²SCAN, met a state well under its own lowest B_Si–S_O(+3), at this charge or another, in which the host had rearranged further or another defect had formed. That state wasn't taken as a start.", "HSE06": 0.39, "DD-r²SCAN": 1.86, "HISS": 0.99, "r²SCAN": -0.57}], "agreement": {"margin": 0.03, "all methods": {"on_each_member's_sign": {"agree": 1, "disagree": 2}, "on_each_pair's_order": {"agree": 3, "disagree": 0}}, "DD-r²SCAN against HSE06": {"on_each_member's_sign": {"agree": 2, "disagree": 1}, "on_each_pair's_order": {"agree": 3, "disagree": 0}, "mean_difference": 1.56, "mean_absolute_difference_as_percent_of_the_mean_size": 160.5, "mean_absolute_difference_in_changes_between_members_as_percent_of_their_mean_size": 8.7}, "HISS against HSE06": {"on_each_member's_sign": {"agree": 2, "disagree": 1}, "on_each_pair's_order": {"agree": 3, "disagree": 0}, "mean_difference": 0.583, "mean_absolute_difference_as_percent_of_the_mean_size": 60.1, "mean_absolute_difference_in_changes_between_members_as_percent_of_their_mean_size": 3.6}, "r²SCAN against HSE06": {"on_each_member's_sign": {"agree": 2, "disagree": 1}, "on_each_pair's_order": {"agree": 3, "disagree": 0}, "mean_difference": -0.883, "mean_absolute_difference_as_percent_of_the_mean_size": 91.1, "mean_absolute_difference_in_changes_between_members_as_percent_of_their_mean_size": 7.9}}}, {"quantity": "the mean of the two charges' relaxation energies, in eV", "methods_and_checks": ["DFT, in supercells of 120 to 224 sites, with the screened hybrid HSE06, r²SCAN with 1/ε∞ of exact exchange (DD-r²SCAN), the middle-range hybrid HISS and plain r²SCAN. Each has its own band edges and its own curves, along the line between the two charges' minima. A small v is a vacancy. These missed their lab check: 20 in HSE06, mostly in GaN, were too large by 0.17 eV on average (53% of their mean), as an offset and not a factor, though changes within a host were good to 28%."], "members": [{"member": "B_Si–C_O", "note": "+2 is never the stable charge. Its own record has further notes. In B_Si–C_O(+3), B has left its site. In B_Si–C_O(+2), C has left its site. In B_Si–C_O(+2), B has left its site.", "HSE06": 2.64, "DD-r²SCAN": 2.87, "HISS": 2.82, "r²SCAN": 2.42}, {"member": "B_Si–N_O", "note": "Its own record has further notes. In B_Si–N_O(+3), B has left its site. Its +2 is a form that was reached from a neighbouring charge, 0.32 eV (4% of the gap) under the search's, and other members may have such a form uncounted. HSE06's, HISS's and r²SCAN's rest on an extended curve.", "HSE06": 2.84, "DD-r²SCAN": 3.1, "HISS": 3.08}, {"member": "B_Si–S_O", "note": "Its own record has further notes. In B_Si–S_O(+3), S has left its site. In B_Si–S_O(+3), B has left its site. In B_Si–S_O(+2), S has left its site. In B_Si–S_O(+2), B has left its site. r²SCAN's rests on an extended curve.", "HSE06": 2.91, "DD-r²SCAN": 3.38, "HISS": 3.29}]}, {"quantity": "the classical barrier to capturing a hole, in eV, where the level is in the gap and the curves give one under 2.5", "methods_and_checks": ["DFT, in supercells of 120 to 224 sites, with the screened hybrid HSE06, r²SCAN with 1/ε∞ of exact exchange (DD-r²SCAN), the middle-range hybrid HISS and plain r²SCAN. Each has its own band edges and its own curves, along the line between the two charges' minima. A small v is a vacancy. These missed their lab check: half of 16 in HSE06 were 0.12 to 2.3 eV where the measured activation energy is under 0.09, so a high one doesn't show that the real capture is slow."], "members": [{"member": "B_Si–C_O", "note": "+2 is never the stable charge. Its own record has further notes. In B_Si–C_O(+3), B has left its site. In B_Si–C_O(+2), C has left its site. In B_Si–C_O(+2), B has left its site.", "HSE06": 0.06, "DD-r²SCAN": 0.07, "HISS": 0.01}, {"member": "B_Si–N_O", "note": "Its own record has further notes. In B_Si–N_O(+3), B has left its site. Its +2 is a form that was reached from a neighbouring charge, 0.32 eV (4% of the gap) under the search's, and other members may have such a form uncounted."}, {"member": "B_Si–S_O", "note": "Its own record has further notes. In B_Si–S_O(+3), S has left its site. In B_Si–S_O(+3), B has left its site. In B_Si–S_O(+2), S has left its site. In B_Si–S_O(+2), B has left its site."}]}]}